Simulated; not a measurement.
{"title": "Selective deposition: H₂ [hydrogen] on what MoF₆ [molybdenum hexafluoride] leaves on amorphous WO₃ with 4.1 OH per nm² (a model of tungsten's native oxide)", "notation": "A star marks what is bound to the surface. Where an atom is called the face's, it may be the fragment's.", "series": [{"series": "Selective deposition: H₂ [hydrogen] on what MoF₆ [molybdenum hexafluoride] leaves on each surface", "what_changes": "the surface"}, {"series": "Selective deposition: H₂ [hydrogen] on what each precursor leaves on amorphous WO₃ with 4.1 OH per nm² (a model of tungsten's native oxide)", "what_changes": "the precursor"}, {"series": "Selective deposition: each co-reactant on what MoF₆ [molybdenum hexafluoride] leaves on amorphous WO₃ with 4.1 OH per nm² (a model of tungsten's native oxide)", "what_changes": "the co-reactant"}], "method": {"slab": "The slab is a free film of fixed area, which a learned potential quenched from the melt, gave three split water molecules on top, and annealed. r²SCAN+rVV10 then relaxed it, and found no lower form in three anneals of 2 ps from 700 K. Its lower part is held, and its back is bare. It carries the product of the fastest first reaction that was found, O–H* + MoF₆ → O–MoF₅* + HF. For this record DFT relaxed all but the 41 held atoms of the slab's 110 (MoW₂₄H₅O₇₅F₅), in a periodic cell of 13.00 by 13.00 Å at 120° (1.46 nm²) that is 30 Å high.", "dft": "Plane-wave PAW DFT, with a cutoff of 570 eV (around which the plane waves fade out), the Γ point alone, Gaussian smearing of 0.01 eV and a dipole correction. Each gas is one molecule in a box, at the same cutoff. Structures were converged on r²SCAN+rVV10's own forces, to 0.03 eV/Å unless a doubt says otherwise, by our optimiser, in which a learned potential only chooses the next point. Each energy is then a single point with a search for lower electronic states, magnetic ones included. The values in HSE06-D3(BJ), optB88-vdW, rev-vdW-DF2 and ωB97M-V are such single points on r²SCAN+rVV10's structures, and not those methods' own minima or saddles.", "search_for_poses": "The bound state is the lowest unreacted one that the searches for reactions met, so only places near the reacting sites were tried.", "search_for_reactions": "The sorts of reaction were chosen by rule, from the molecule's groups and the face's sites. Each was searched with the potential PET-MAD (PET-MAD-S 1.6, learned from r²SCAN without spin), with D3(BJ) added, from many docked starts at a few sites of each kind, by climbing from half-made bonds and by driving them. A second search with a learned potential proposed further paths. DFT followed the likeliest paths of the likeliest sorts, going by their tops and by how firmly their products are held. A product is its own path's, and a lower one may lie at another site. A saddle has a negative curvature in DFT, and was followed down on both sides. No barrier was searched for between the gas, the bound state and a path's own start. A lower path, or another reaction altogether, may exist.", "warnings": "The optimiser's points go through the program's interface for dynamics, which can warn of a trajectory's energy whenever the search jumps to an unrelated structure. A real change of electronic state at a given structure shows against its single point, and is then listed as a doubt.", "states": "All of these are r²SCAN+rVV10's, unless a key names another method. An atom's number is its place in the cell, and a bonded neighbour is any atom within about 1.3 times the sum of the covalent radii, which at a saddle can be a mere contact. Energies count from the surface before the step, with any arriving gas far away. An imaginary wavenumber is from DFT's curvature along a direction that the optimiser's model gave, so its size is a lower limit. A slab's gap and edges are those of the whole thin slab at its k-points, surface states and underside included, so they aren't the material's own. Where a molecule has no bound empty level, its LUMO is a state of its box. The dipole is the whole cell's, and is positive where its positive end is on top. Lists of vibrations hold the other atoms still, and so can give a smaller imaginary one. Positions are those of the molecule and the atoms that hold it, with the vacuum along +z."}, "known_errors": ["This method's transition states missed our check against measurements: r²SCAN+rVV10 put 18 of 19, mostly of small molecules on silicon and metals, lower against the gas than experiments do, and was off by 0.38 eV on average (76% of their mean size, or 3.7 decades in a rate at 250 °C), and rev-vdW-DF2 by 0.30 eV (59%). A second check judged r²SCAN+rVV10's mean errors by pass marks that we fixed beforehand. Its measurements are mostly of small molecules, and its desorptions mostly of weakly bound ones, near 200 K. The 55 free-energy barriers to desorption from metals were 22% off, mostly too high, which passes, but is no better than guessing one value for all (rev-vdW-DF2 was 30% off, mostly too low, and misses). Without Au and Ag r²SCAN+rVV10's error is 32%, which would miss. The 31 on bare oxides and graphite were 18% off, which passes (rev-vdW-DF2 was 29% off, and misses). The 20 prefactors of desorption were 1.5 decades off, mostly too high, which only just passes, but is no better than guessing one value for all. The 16 free-energy barriers to a first reaction on metals were 26% off, mostly too low, which misses (rev-vdW-DF2 was 26% off, mostly too low, and misses). The 14 free-energy barriers to a layer's decomposition on metals were 51% off, mostly too high, which misses, and is no better than guessing one value for all (rev-vdW-DF2 was 50% off, and misses). The worst was four times too high, in a perfect layer that left its fragments no free site, and 3 more layers gave no value. The 10 chances that a precursor reacts at a collision were 4.2 decades off, too high in 8, which misses, and is no better than guessing one value for all (rev-vdW-DF2 was 4.0 decades off, too high in 8, and misses). About half of those references are our estimates from the dose that saturates a face, whereas the calculation is for its best site. The 12 chances that H₂ or CH₄ reacts at a collision with a metal were 1.6 decades off, too high in 12, which passes (rev-vdW-DF2 was 1.0 decades off, too high in 10, and passes). The 43 full layers' densities were 27% off, which misses. On metals the outcome was right for 42 of 43 molecules that react on heating, and 18 of 27 that leave whole, which misses. Another 5 of its slowest cases hadn't ended. No rate was checked for a precursor of Mo, Ru or Hf, on a native oxide, or for any precursor on a layer.", "In r²SCAN+rVV10, 39 bound states moved by 0.02 eV on average (1% of the binding), and by 0.2 eV at most. The tops of 34 fastest reactions moved by 0.11 eV (11% of the barrier): four were lower by 0.1 to 0.5 eV, and three were higher, the worst by 0.8 and 1.2 eV. Once a slower reaction's top fell by 0.5 eV, which made it the fastest. Both searches share their potentials and their rules for sites, so they can miss the same path.", "Outside the rates, energies are electronic ones, extrapolated to no smearing, with no zero-point, thermal or entropy terms and no spin–orbit coupling. They hold for this slab and coverage, and the slab's size wasn't varied for this case.", "The face is one ideal slab, without steps, defects or impurities other than any that its description names, and it carries one such molecule in each cell.", "These are calculated steps on ideal slabs, and no forecast of whether or where a film grows, even where the methods agree. A rule that we built on such steps called 22 of 50 published cases of selective deposition rightly (44%), where always saying “no selectivity” gets 25."], "doubts": ["This is one patch of 1.5 nm² of one glass, whose sites differ from each other and from other patches'. All of its W is W(VI), where a real native oxide has lower oxides and the metal beneath it, which can take or give electrons.", "The fragment is taken as given. By r²SCAN+rVV10 at 250 °C and 10 Pa it forms at 10^-2.3 s⁻¹ for each site. That first reaction has doubts of its own.", "Some of these results are doubtful; see the notes after them."], "binding": {"value": {"quantity": "adsorption energy, which is negative where it binds. With its sign turned it's the barrier to desorption, if none lies in the way of adsorption", "eV": {"r²SCAN+rVV10": -0.07, "HSE06-D3(BJ)": -0.09, "optB88-vdW": -0.08, "rev-vdW-DF2": -0.06, "ωB97M-V": -0.07}, "agreement": "The slab's 5 methods with dispersion agree on the sign, and span 0.03 eV, about a value near zero."}, "held_by": "no bond or hydrogen bond, going by distances", "shortest_distances_Å": {"its H to the face's O": 2.76}, "states": {"the surface alone": {"bonded_neighbours_Å": {"O52": "W45 1.69", "F106": "Mo105 1.84"}, "bader_charges_e": {"O52": -0.83, "F106": -0.55}, "gap_eV": {"r²SCAN+rVV10": 1.87, "HSE06-D3(BJ)": 2.81}, "band_edges_from_the_vacuum_eV": {"r²SCAN+rVV10": {"highest_filled": -8.27, "lowest_empty": -6.4}, "HSE06-D3(BJ)": {"highest_filled": -9.05, "lowest_empty": -6.24}}, "dipole_e_Å": 0.29}, "the free molecule": {"bonded_neighbours_Å": {"H111": "H112 0.74", "H112": "H111 0.74"}, "bader_charges_e": {"H111": 0.0, "H112": 0.0}, "homo_lumo_gap_eV": {"r²SCAN+rVV10": 10.91, "HSE06-D3(BJ)": 11.49}}, "the bound molecule": {"bonded_neighbours_Å": {"O52": "W45 1.70", "F106": "Mo105 1.84", "H111": "H112 0.74", "H112": "H111 0.74"}, "bader_charges_e": {"O52": -0.84, "F106": -0.56, "H111": -0.01, "H112": 0.01, "sum over the atoms from the gas": 0.01}, "gap_eV": {"r²SCAN+rVV10": 1.88, "HSE06-D3(BJ)": 2.82}, "dipole_e_Å": 0.29}}, "vibrations": {"method": "r²SCAN+rVV10, harmonic, with imaginary wavenumbers written as negative", "moving_atoms": "H2", "zero_point_energy_less_the_reactants_eV": 0.05, "wavenumbers_per_cm": [4391, 258, 205, 148, 125, 107]}, "positions_Å": "W45 12.54 -5.76 15.44; O52 12.52 -4.25 16.23; Mo105 10.31 0.13 18.86; F106 10.38 -1.62 18.31; H111 13.48 -2.33 18.89; H112 13.00 -2.74 18.49"}, "notes_on_the_binding": ["HSE06-D3(BJ)'s values are less sure, since the program warned of the surface alone and the bound molecule (dispersion reference change)."], "reactions": [{"sort": "transfer of its hydrogen to the fragment's F", "equation": "MoF₅* + H₂ → MoHF₄* + HF", "reacting_bonds": {"where_the_path's_search_began": "at the grafted Mo, with the molecule's hydrogen going straight to the F", "bonds_to_form": ["H112–F107", "Mo105–H111"], "bonds_to_break": ["H111–H112"], "bonds_free_to_break_or_stay": ["Mo105–F107"]}, "outcome": "One saddle was found on the path.", "doubts": ["Some of these results are doubtful; see the notes after them."], "values": [{"quantity": "barrier, from the bound molecule to the highest saddle", "eV": {"r²SCAN+rVV10": 1.51, "HSE06-D3(BJ)": 1.59, "optB88-vdW": 1.64, "rev-vdW-DF2": 1.57, "ωB97M-V": 1.62}, "agreement": "The slab's 5 methods with dispersion span 0.13 eV, or 9% of r²SCAN+rVV10's value."}, {"quantity": "energy of the highest saddle, from the reactants apart", "eV": {"r²SCAN+rVV10": 1.45, "HSE06-D3(BJ)": 1.5, "optB88-vdW": 1.56, "rev-vdW-DF2": 1.51, "ωB97M-V": 1.55}, "agreement": "The slab's 5 methods with dispersion agree on the sign, and span 0.11 eV, or 8% of r²SCAN+rVV10's value."}, {"quantity": "energy of the path's last minimum, from the reactants apart. It lies near or above the products apart, and no barrier between the two is known", "eV": {"r²SCAN+rVV10": 0.69, "HSE06-D3(BJ)": 0.52, "optB88-vdW": 0.85, "rev-vdW-DF2": 0.81, "ωB97M-V": 0.41}, "agreement": "The slab's 5 methods with dispersion agree on the sign, and span 0.44 eV, or 64% of r²SCAN+rVV10's value."}, {"quantity": "reaction energy with the by-product in the gas, from the reactants apart", "eV": {"r²SCAN+rVV10": 0.44, "HSE06-D3(BJ)": 0.26, "optB88-vdW": 0.63, "rev-vdW-DF2": 0.57, "ωB97M-V": 0.08}, "agreement": "The slab's 5 methods with dispersion agree on the sign, and span 0.55 eV, or 125% of r²SCAN+rVV10's value."}], "notes": ["HSE06-D3(BJ)'s values are less sure, since the program warned of the surface before the step, the path's start, the saddle, the path's end and the surface after the step (dispersion reference change)."], "states": [{"state": "the path's start", "is": "a minimum", "energy_eV": -0.07, "lengths_Å": {"H112–F107": 3.3, "Mo105–H111": 4.02, "H111–H112": 0.74, "Mo105–F107": 1.82}, "bonded_neighbours_Å": {"Mo105": "F107 1.82, F108 1.83, F109 1.84, F106 1.84, F110 1.88, O55 1.85", "F107": "Mo105 1.82", "H111": "H112 0.74", "H112": "H111 0.74"}, "bader_charges_e": {"Mo105": 3.19, "F107": -0.54, "H111": -0.01, "H112": 0.01, "sum over the atoms from the gas": 0.01}, "gap_eV": {"r²SCAN+rVV10": 1.88, "HSE06-D3(BJ)": 2.82}, "dipole_e_Å": 0.29}, {"state": "the saddle", "is": "a saddle", "energy_eV": 1.45, "lengths_Å": {"H112–F107": 1.21, "Mo105–H111": 1.88, "H111–H112": 0.95, "Mo105–F107": 2.13}, "angles_deg": {"H111–H112–F107": 147, "Mo105–F107–H112": 68, "H112–H111–Mo105": 83, "F107–Mo105–H111": 62}, "imaginary_wavenumber_per_cm": 791, "bonded_neighbours_Å": {"Mo105": "F109 1.83, F108 1.83, F110 1.83, F106 1.93, F107 2.13, O55 1.84, H111 1.88, H112 2.01", "F107": "H112 1.21, Mo105 2.13", "H111": "H112 0.95, Mo105 1.88", "H112": "H111 0.95, F107 1.21, Mo105 2.01"}, "bader_charges_e": {"Mo105": 3.03, "F107": -0.62, "H111": -0.24, "H112": 0.45}, "gap_eV": {"r²SCAN+rVV10": 2.07, "HSE06-D3(BJ)": 3.07}, "dipole_e_Å": 0.16}, {"state": "the path's end", "is": "a minimum", "energy_eV": 0.69, "lengths_Å": {"H112–F107": 0.97, "Mo105–H111": 1.66, "H111–H112": 2.55, "Mo105–F107": 2.48}, "bonded_neighbours_Å": {"Mo105": "H111 1.66, F109 1.82, F110 1.83, F108 1.84, F106 1.93, F107 2.48, O55 1.91", "F107": "H112 0.97, Mo105 2.48", "H111": "Mo105 1.66", "H112": "F107 0.97"}, "bader_charges_e": {"Mo105": 2.86, "F107": -0.75, "H111": -0.1, "H112": 0.75}, "gap_eV": {"r²SCAN+rVV10": 2.3, "HSE06-D3(BJ)": 3.36}, "dipole_e_Å": 0.16}, {"state": "the surface after the step", "is": "a minimum", "lengths_Å": {"Mo105–H111": 1.65}, "bonded_neighbours_Å": {"Mo105": "H111 1.65, F110 1.83, F108 1.85, F109 1.85, F106 1.90, O56 2.04, O55 2.09", "H111": "Mo105 1.65"}, "bader_charges_e": {"Mo105": 2.87, "H111": -0.07}, "gap_eV": {"r²SCAN+rVV10": 2.44, "HSE06-D3(BJ)": 3.52}, "band_edges_from_the_vacuum_eV": {"r²SCAN+rVV10": {"highest_filled": -8.37, "lowest_empty": -5.93}, "HSE06-D3(BJ)": {"highest_filled": -9.14, "lowest_empty": -5.63}}, "dipole_e_Å": 0.21, "other_bonds_since_the_reactants": "O56–Mo105 formed"}, {"state": "the leaving gas", "is": "a molecule of HF", "lengths_Å": {"H112–F107": 0.92}, "bonded_neighbours_Å": {"F107": "H112 0.92", "H112": "F107 0.92"}, "bader_charges_e": {"F107": -0.72, "H112": 0.72}, "homo_lumo_gap_eV": {"r²SCAN+rVV10": 9.74, "HSE06-D3(BJ)": 10.74}}], "vibrations_at_its_top": {"method": "r²SCAN+rVV10, harmonic, with imaginary wavenumbers written as negative", "moving_atoms": "H2F2Mo", "zero_point_energy_less_the_reactants_eV": 0.13, "wavenumbers_per_cm": [2072, 1752, 1141, 1107, 643, 556, 550, 402, 381, 301, 267, 191, 172, 160, -783]}, "positions_Å": {"the saddle": "Mo105 10.23 0.31 18.82; F107 11.68 -1.18 19.32; H111 10.15 -1.35 17.93; H112 10.90 -1.56 18.48", "the surface after the step": "O55 11.36 1.14 17.14; O56 10.15 3.37 16.50; Mo105 10.66 2.70 18.36; F106 9.03 1.76 18.09; F108 12.29 3.38 17.81; F109 11.39 2.95 20.04; F110 9.54 4.04 18.90; H111 10.76 1.23 19.11"}, "notes_on_the_results": {"doubts": ["Another proposed path, which might be lower, came to nothing in DFT. It reacted in another way first."]}}], "rates": {"about": "Rates are by transition-state theory, from each named method's energies on r²SCAN+rVV10's structures, with a value for each temperature. The spread is the range of the methods' logarithms. rev-vdW-DF2 and optB88-vdW are close kin, so their agreement shows little. Gases are ideal, with their translation, rigid rotation, symmetry number and spin. Calculated vibrations are r²SCAN+rVV10's harmonic ones, of the whole molecule and of the surface's light atoms that it engages. A small imaginary one counts as real, and any under 50 cm⁻¹ is raised to that. Every site is taken to cover 0.2 nm², to match the calculated one, to ignore its neighbours and to trap each molecule that strikes it while it's empty. Desorption follows from that by detailed balance. “At once” marks a constant over kT/h, about 10¹³ s⁻¹, where this theory fails and no spread is given. A reaction's rate is how fast an unreacted site is converted for good, if that were its only reaction. A product can fall back until its by-product leaves, or until a further step uses it up, which is assumed to take a second. Only the time that a site spends unreacted is counted, so a rate can exceed that step's. The rate includes the wait for a molecule, so it can't exceed the collisions, and methods that all reach that limit may still differ on the barrier. Tunnelling, other conformers and a weakly bound molecule's free gliding are left out, so the spread isn't the whole error. These are single steps on an ideal face, and not rates of growth.", "celsius": [150, 250, 350, 450], "gas_pressure_Pa": 10, "log10_collisions_with_a_site_per_second": [5.3, 5.2, 5.2, 5.1], "the_whole_molecule": {"vibrations": "calculated", "entropy_of_adsorption_J_per_mol_K_at_250_C_and_1_bar": -71, "desorption": {"log10_prefactor_per_second_at_250_C": 12.7, "log10_rate_constant_per_second": {"r²SCAN+rVV10": ["at once", 12.9, 12.9, 12.8], "rev-vdW-DF2": ["at once", 13.0, 12.9, 12.8], "optB88-vdW": [12.8, 12.8, 12.7, 12.7], "HSE06-D3(BJ)": [12.7, 12.7, 12.7, 12.7], "ωB97M-V": [12.9, 12.9, 12.8, 12.8], "spread": [null, 0.3, 0.2, 0.1]}}, "log10_share_of_sites_taken_if_it_did_not_react": {"r²SCAN+rVV10": [-7.7, -7.7, -7.7, -7.7], "rev-vdW-DF2": [-7.8, -7.8, -7.7, -7.7], "optB88-vdW": [-7.5, -7.5, -7.6, -7.6], "HSE06-D3(BJ)": [-7.4, -7.5, -7.5, -7.5], "ωB97M-V": [-7.6, -7.6, -7.6, -7.6], "spread": [0.4, 0.3, 0.2, 0.2]}}, "reactions": [{"equation": "MoF₅* + H₂ → MoHF₄* + HF", "vibrations": "calculated", "over_its_transition_state_from_the_bound_molecule": {"log10_prefactor_per_second_at_250_C": 9.8, "arrhenius_activation_energy_eV_at_250_C": {"r²SCAN+rVV10": 1.49, "rev-vdW-DF2": 1.55, "optB88-vdW": 1.63, "HSE06-D3(BJ)": 1.57, "ωB97M-V": 1.6}, "log10_rate_constant_per_second": {"r²SCAN+rVV10": [-8.0, -4.6, -2.3, -0.7], "rev-vdW-DF2": [-8.7, -5.2, -2.8, -1.1], "optB88-vdW": [-9.6, -5.9, -3.4, -1.6], "HSE06-D3(BJ)": [-8.9, -5.3, -2.9, -1.2], "ωB97M-V": [-9.3, -5.7, -3.2, -1.4], "spread": [1.6, 1.3, 1.1, 0.9]}}, "log10_reverse_rate_constant_per_second": {"r²SCAN+rVV10": [4.6, 6.2, 7.2, 8.0], "rev-vdW-DF2": [5.4, 6.8, 7.7, 8.4], "optB88-vdW": [5.1, 6.6, 7.6, 8.3], "HSE06-D3(BJ)": [1.9, 4.0, 5.4, 6.4], "ωB97M-V": [0.1, 2.5, 4.1, 5.3], "spread": [5.3, 4.3, 3.6, 3.1]}, "log10_chance_that_a_colliding_molecule_reacts_before_it_leaves": {"r²SCAN+rVV10": [-21.0, -17.6, -15.2, -13.5], "rev-vdW-DF2": [-21.7, -18.1, -15.7, -13.9], "optB88-vdW": [-22.4, -18.6, -16.1, -14.3], "HSE06-D3(BJ)": [-21.6, -18.1, -15.6, -13.9], "ωB97M-V": [-22.2, -18.5, -16.0, -14.2], "spread": [1.4, 1.0, 0.9, 0.8]}, "log10_rate_per_site_per_second": {"r²SCAN+rVV10": [-15.8, -12.3, -10.0, -8.4], "rev-vdW-DF2": [-16.5, -12.9, -10.5, -8.8], "optB88-vdW": [-17.1, -13.4, -10.9, -9.1], "HSE06-D3(BJ)": [-16.4, -12.9, -10.5, -8.7], "ωB97M-V": [-17.0, -13.3, -10.9, -9.1], "spread": [1.3, 1.1, 0.9, 0.7]}}]}, "notes_on_the_results": {"doubts": ["D3's coefficients for W switch near these structures, by a step of about 0.11 eV for each such atom, so HSE06-D3(BJ)'s values are less sure."]}, "run_times": ["r²SCAN+rVV10 relaxation, with the learned potential PET-MAD choosing the steps, 5 runs (110 to 112 atoms): 135 to 961 s each on 16 vCPUs (AMD EPYC, Intel Xeon).", "r²SCAN+rVV10 single point, with a search for lower electronic states, 8 runs (110 to 112 atoms): 96 to 322 s each on 16 vCPUs (AMD EPYC, Intel Xeon).", "r²SCAN+rVV10 relaxation of a molecule in the DFT code, with the learned potential PET-MAD choosing the steps, 2 runs (2 atoms): 11 to 33 s each on 8 vCPUs (AMD EPYC, Intel Xeon).", "r²SCAN+rVV10 single point of a molecule in the DFT code, with a search for lower electronic states, 2 runs (2 atoms): 14 to 16 s each on 8 vCPUs (AMD EPYC).", "search for the step's paths with the learned potential PET-MAD and D3(BJ) (112 atoms): 1,687 s on 16 vCPUs (Intel Xeon).", "first guesses at the step's saddles with the learned potential PET-MAD and D3(BJ) (112 atoms): 308 s on 16 vCPUs (Intel Xeon).", "searches for saddles and their ends with a learned potential, and not DFT, 3 runs (112 atoms): 11 to 31 s each on one shared H100.", "turning groups about their bonds, with no energies: 3 s on 4 vCPUs (AMD EPYC).", "checks of the proposed structures with the learned potential PET-MAD and D3(BJ) (112 atoms): 356 s on 8 vCPUs (AMD EPYC).", "r²SCAN+rVV10 search for saddles and their ends in the DFT code, with the learned potential PET-MAD choosing the steps (112 atoms): 2,165 s on 32 vCPUs (Intel Xeon).", "anneals by molecular dynamics, and relaxations with a learned potential, and not DFT (110 atoms): 58 s on one shared H100.", "rev-vdW-DF2 single point of a molecule in the DFT code, with a search for lower electronic states, 2 runs (2 atoms): 11 to 17 s each on 8 vCPUs (AMD EPYC).", "optB88-vdW single point of a molecule in the DFT code, with a search for lower electronic states, 2 runs (2 atoms): 9 to 23 s each on 8 vCPUs (AMD EPYC, Intel Xeon).", "HSE06-D3(BJ) single point of a molecule in the DFT code, with a search for lower electronic states, 2 runs (2 atoms): 13 to 19 s each on 8 vCPUs (AMD EPYC).", "ωB97M-V single point of a molecule in the DFT code, with a search for lower electronic states, 2 runs (2 atoms): 33 to 55 s each on 8 vCPUs (AMD EPYC, Intel Xeon).", "rev-vdW-DF2 single point, with a search for lower electronic states (110 atoms): 51 s on 16 vCPUs (AMD EPYC).", "optB88-vdW single point, with a search for lower electronic states (110 atoms): 49 s on 16 vCPUs (AMD EPYC).", "HSE06-D3(BJ) single point, with a search for lower electronic states (110 atoms): 565 s on 16 vCPUs (AMD EPYC).", "ωB97M-V single point, with a search for lower electronic states (110 atoms): 1,935 s on 16 vCPUs (AMD EPYC).", "rev-vdW-DF2 single points on 4 structures in the DFT code, with a search for lower electronic states (112 atoms): 232 s on 16 vCPUs (AMD EPYC).", "optB88-vdW single points on 4 structures in the DFT code, with a search for lower electronic states (112 atoms): 365 s on 16 vCPUs (Intel Xeon).", "HSE06-D3(BJ) single points on 4 structures in the DFT code, with a search for lower electronic states (112 atoms): 3,207 s on 16 vCPUs (Intel Xeon).", "a run of the DFT code that needed more memory (112 atoms): 11,560 s on 16 vCPUs (Intel Xeon).", "ωB97M-V single points on 4 structures in the DFT code, with a search for lower electronic states (112 atoms): 6,536 s on 32 vCPUs (Intel Xeon).", "r²SCAN+rVV10 force constants by finite differences in the DFT code, 7 runs (110 to 112 atoms): 225 to 830 s each on 16 vCPUs (AMD EPYC, Intel Xeon).", "r²SCAN+rVV10 force constants by finite differences in the DFT code, 2 runs (2 atoms): 23 to 107 s each on 8 vCPUs (AMD EPYC, Intel Xeon)."]}